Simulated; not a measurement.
{"title": "On ZnF₂(101), one Zn atom takes 1 Cl in exchange for the surface's halide", "sort": "ligand exchange", "process": "A model of a step in thermal atomic layer etching. Materials and reagents are varied systematically, so this pair needn't be a known or workable etch.", "surface": "ZnF₂(101). The reacting atom is one of the top Zn atoms, chosen for its low coordination. It starts with 5 F as neighbours, of which no F is terminal.", "notation": "Each energy is that of its equation's right side less the left, so it's negative where energy is released. What isn't in square brackets is a gas.", "series": [{"series": "On fluorides and fluorinated surfaces, a metal atom takes 1 Cl in exchange for the surface's halide", "what_changes": "the surface", "here": "ZnF₂(101)"}, {"series": "On surfaces of ZnF₂, a metal atom takes 1 Cl in exchange for the surface's halide", "what_changes": "the face or the site", "here": "ZnF₂(101)"}, {"series": "On ZnF₂(101), one Zn atom takes 1 of an anionic ligand in exchange for the surface's halide", "what_changes": "the ligand", "here": "Cl"}, {"series": "On ZnF₂(101), one Zn atom takes one Cl after another", "what_changes": "their number", "here": 1}], "method": {"slab": "The slab was cut from the crystal, at r²SCAN+rVV10's lattice, as a stoichiometric and nonpolar one whose ending the learned potential PET-MAD chose. Both its sides were relaxed in r²SCAN+rVV10 before its lowest atoms were held. For this record DFT relaxed all but the 20 held atoms of the slab's 120 (Zn₄₀F₈₀), in a periodic cell of 10.92 by 12.18 Å at 98° (1.32 nm²) that is 30 Å high.", "dft": "Plane-wave PAW DFT in our DFT code, with a cutoff of 570 eV (around which the plane waves fade out), the Γ point alone, Gaussian smearing of 0.02 eV and a dipole correction. Each gas is one molecule in a box, at the same cutoff. Structures were converged on r²SCAN+rVV10's own forces, to 0.03 eV/Å unless a doubt says otherwise, by our optimiser, in which a learned potential only chooses the next point. Each energy is then a single point with a search for lower electronic states, magnetic ones included. The values in HSE06-D3(BJ), rev-vdW-DF2, RPBE and ωB97M-V are such single points on r²SCAN+rVV10's structures, and not those methods' own minima or saddles. RPBE has no dispersion term, so can put a state that dispersion binds, as it does a large adsorbed molecule, far too high.", "search": "Each changed surface was searched with the potential PET-MAD-S 1.6, learned from r²SCAN without spin, with D3(BJ) added, in 144 to 480 relaxations from random starts, short hot dynamics, ligands placed anew and hops of anions. Only forms in which every ligand is whole and bonded to the reacting atom, and no other metal atom has moved by over 1.6 Å, were counted. Those counts include a deeper search, from new starts and with more moves of anions, for the surface without its Zn atom and 2 F. The vacancy was also searched without the limit on moves, which gained 0.1 eV at most. Molecules' shapes and spins were searched with the learned potential OrbMol-v2. DFT relaxed the lowest one or few of each, and its own lowest is given. A lower form may exist.", "crystal": "The bulk crystal is ZnF₂ in the space group P4_2/mnm, relaxed in r²SCAN+rVV10, with a 5×5×7 mesh of k-points."}, "known_errors": ["This sort missed our check against the temperatures at which chlorosilanes and TiCl₄ begin to etch fluoride powders, which tests only an order. Over 17 cases, the energy of an atom's whole removal from one flat face in r²SCAN+rVV10 put 28 of 38 like pairs (74%) in the measured order, where the mark was 75% and chance gives 50%. Those cases rest on seven slabs, and no other ligand or sort of surface was tested.", "A search with twice the effort and another seed led DFT to a form of one of the changed surfaces over 0.1 eV lower in 11 of 46 repeated cases (by up to 1.33 eV). Those repeats were made without any deeper search. On halides, slabs with 1.5 to 2.1 times the atoms changed 12 cases' energies by 0.076 eV on average (2.1% of their mean size), and by at most 0.22. VASP, on the same structures and where it found the same total moments, changed 26 cases' energies by 0.035 eV on average (1.3% of their mean size), and by at most 0.18. A finer k-mesh changed 24 cases' energies by 0.007 eV on average (0.2% of their mean size), and by at most 0.08.", "With two or more ligands on the atom, one search alone can miss a far lower form. ", "Molecules and crystals passed our check of the changes between like cases, against measured or tabulated enthalpies, which include the vibrations that these energies lack. r²SCAN+rVV10's mean errors, with their shares of the enthalpies' mean size, were 0.17 eV (5%) for 19 sublimations of halides, 0.10 eV (9%) for 13 gaseous dimers and adducts, 0.31 eV (33%) for 9 gas reactions that each exchange two to four F for Cl (half of it from InF₃ alone) and 0.33 eV (35%) for 4 reactions that form gaseous acetylacetonates. In the first two groups its values mostly lie above the enthalpies. On r²SCAN+rVV10's structures the four shares were 4, 8, 50 and 52% in HSE06-D3(BJ); 11, 10, 39 and 46% in rev-vdW-DF2; 43, 42, 41 and 53% in RPBE; 4, 5, 35 and 24% in ωB97M-V.", "Energies are electronic ones, extrapolated to no smearing, with no zero-point, thermal or entropy terms and no spin–orbit coupling. They hold for this slab and coverage, and the slab's size wasn't varied for this case.", "These are differences between minima. No barrier was calculated, nor any decomposition of the ligands, and each gas is the one written molecule, though some would condense or form larger ones."], "values": [{"quantity": "energy to take up the last ligand from its acid", "definition": "[the starting surface] + HCl → [the surface with 1 Cl on its Zn atom and 1 F fewer] + HF", "eV": {"r²SCAN+rVV10": -0.4, "HSE06-D3(BJ)": -0.5, "rev-vdW-DF2": -0.39, "RPBE": -0.24, "ωB97M-V": -0.39}, "agreement": "The 4 methods with dispersion agree on the sign, and span 0.11 eV, or 27% of r²SCAN+rVV10's value. RPBE, without dispersion, has the same sign as r²SCAN+rVV10."}, {"quantity": "energy for the atom to leave with its ligands", "definition": "[the surface with 1 Cl on its Zn atom and 1 F fewer] → [the surface without its Zn atom and 2 F] + ZnFCl", "eV": {"r²SCAN+rVV10": 3.46, "HSE06-D3(BJ)": 3.25, "rev-vdW-DF2": 2.77, "RPBE": 1.67, "ωB97M-V": 3.31}, "agreement": "The 4 methods with dispersion agree on the sign, and span 0.69 eV, or 20% of r²SCAN+rVV10's value. RPBE, without dispersion, has the same sign as r²SCAN+rVV10."}, {"quantity": "energy for the atom to leave as its plain halide", "definition": "[the starting surface] → [the surface without its Zn atom and 2 F] + ZnF₂", "eV": {"r²SCAN+rVV10": 3.72, "HSE06-D3(BJ)": 3.49, "rev-vdW-DF2": 2.99, "RPBE": 2.06, "ωB97M-V": 3.61}, "agreement": "The 4 methods with dispersion agree on the sign, and span 0.73 eV, or 20% of r²SCAN+rVV10's value. RPBE, without dispersion, has the same sign as r²SCAN+rVV10."}, {"quantity": "energy of the whole removal from this site", "definition": "[the starting surface] + HCl → [the surface without its Zn atom and 2 F] + ZnFCl + HF", "eV": {"r²SCAN+rVV10": 3.05, "HSE06-D3(BJ)": 2.75, "rev-vdW-DF2": 2.38, "RPBE": 1.43, "ωB97M-V": 2.92}, "agreement": "The 4 methods with dispersion agree on the sign, and span 0.67 eV, or 22% of r²SCAN+rVV10's value. RPBE, without dispersion, has the same sign as r²SCAN+rVV10."}, {"quantity": "energy of the whole removal from the bulk crystal", "definition": "[one Zn atom's share of the bulk crystal] + HCl → ZnFCl + HF", "eV": {"r²SCAN+rVV10": 2.18, "HSE06-D3(BJ)": 1.85, "rev-vdW-DF2": 1.55, "RPBE": 0.65, "ωB97M-V": 2.04}, "agreement": "The 4 methods with dispersion agree on the sign, and span 0.63 eV, or 29% of r²SCAN+rVV10's value. RPBE, without dispersion, has the same sign as r²SCAN+rVV10."}, {"quantity": "energy to take up the last ligand from another reagent", "definition": "[the starting surface] + SiCl₄ → [the surface with 1 Cl on its Zn atom and 1 F fewer] + SiFCl₃", "eV": {"r²SCAN+rVV10": -0.95, "HSE06-D3(BJ)": -0.93, "rev-vdW-DF2": -0.87, "RPBE": -0.7, "ωB97M-V": -0.91}, "agreement": "The 4 methods with dispersion agree on the sign, and span 0.08 eV, or 8% of r²SCAN+rVV10's value. RPBE, without dispersion, has the same sign as r²SCAN+rVV10."}, {"quantity": "energy of the whole removal from this site by that reagent", "definition": "[the starting surface] + SiCl₄ → [the surface without its Zn atom and 2 F] + ZnFCl + SiFCl₃", "eV": {"r²SCAN+rVV10": 2.51, "HSE06-D3(BJ)": 2.32, "rev-vdW-DF2": 1.9, "RPBE": 0.97, "ωB97M-V": 2.4}, "agreement": "The 4 methods with dispersion agree on the sign, and span 0.61 eV, or 24% of r²SCAN+rVV10's value. RPBE, without dispersion, has the same sign as r²SCAN+rVV10."}], "states": {"about": "All of these are r²SCAN+rVV10's, unless a key names another method. An atom's number is its place in the cell, and a bonded neighbour is any atom within about 1.3 times the sum of the covalent radii. A slab's gap and edges are those of the whole thin slab at its k-points, surface states and underside included, so they aren't the material's own. Where a molecule has no bound empty level, its LUMO is a state of its box. The dipole is the whole cell's, and is positive where its positive end is on top. Numbers differ from state to state. Positions are those of the reacting atom, its ligands and their bonded neighbours, or of the atoms around a vacancy, with the vacuum along +z.", "each": [{"state": "the starting surface", "formula": "Zn₄₀F₈₀", "bonded_neighbours_Å": {"Zn30": "F107 1.92, F105 1.93, F61 2.00, F55 2.03, F82 2.12"}, "bonds_that_tie_it_to_the_surface_Å": {"Zn30": [1.92, 1.93, 2.0, 2.03, 2.12]}, "bader_charges_e": {"Zn30": 1.52}, "gap_eV": {"r²SCAN+rVV10": 3.96, "HSE06-D3(BJ)": 5.72}, "band_edges_from_the_vacuum_eV": {"r²SCAN+rVV10": {"highest_filled": -8.14, "lowest_empty": -4.18}, "HSE06-D3(BJ)": {"highest_filled": -9.4, "lowest_empty": -3.68}}, "dipole_e_Å": 0.01, "positions_Å": "Zn30 4.61 1.11 14.45; F55 6.53 1.00 13.81; F61 3.90 0.89 12.59; F82 4.63 3.14 13.81; F105 2.89 1.53 15.23; F107 4.75 -0.63 15.23"}, {"state": "the surface with 1 Cl on its Zn atom and 1 F fewer", "formula": "Zn₄₀ClF₇₉", "other_starts_relaxed_by_dft_lie_higher_by_eV": [0.35, 0.35], "bonded_neighbours_Å": {"Zn30": "F105 1.95, F61 2.00, F55 2.06, F82 2.07, Cl120 2.27"}, "bonds_that_tie_it_to_the_surface_Å": {"Zn30": [1.95, 2.0, 2.06, 2.07]}, "ligands'_bonds_to_metal_atoms_Å": ["Cl: Cl120–Zn30 2.27, Cl120–Zn34 2.31"], "rise_from_its_starting_place_Å": 0.04, "bader_charges_e": {"Zn30": 1.44, "Cl120": -0.58}, "gap_eV": {"r²SCAN+rVV10": 3.9, "HSE06-D3(BJ)": 5.32}, "band_edges_from_the_vacuum_eV": {"r²SCAN+rVV10": {"highest_filled": -8.13, "lowest_empty": -4.23}, "HSE06-D3(BJ)": {"highest_filled": -9.07, "lowest_empty": -3.74}}, "dipole_e_Å": -0.06, "positions_Å": "Zn30 4.61 1.19 14.49; Zn34 4.30 -2.38 14.48; F55 6.53 1.02 13.78; F61 3.91 0.89 12.63; F82 4.62 3.15 13.81; F105 2.84 1.58 15.21; Cl120 4.89 -0.61 15.84"}, {"state": "HCl", "formula": "HCl", "bonded_neighbours_Å": {"H1": "Cl2 1.28"}, "bader_charges_e": {"H1": 0.29, "Cl2": -0.29}}, {"state": "HF", "formula": "HF", "bonded_neighbours_Å": {"H1": "F2 0.92"}, "bader_charges_e": {"H1": 0.72, "F2": -0.72}}, {"state": "the surface without its Zn atom and 2 F", "formula": "Zn₃₉F₇₈", "other_starts_relaxed_by_dft_lie_higher_by_eV": [0.2, 0.35], "bonded_neighbours_Å": {"F60": "Zn31 1.90, Zn28 1.94", "F81": "Zn22 1.90, Zn28 1.96", "F54": "Zn8 1.91, Zn6 2.00", "F104": "Zn33 1.97, Zn39 2.03, Zn31 2.29", "Zn31": "F60 1.90, F95 2.02, F59 2.02, F96 2.03, F94 2.06, F104 2.29", "Zn33": "F105 1.86, F97 1.90, F96 1.95, F104 1.97", "Zn29": "F102 1.90, F90 1.92, F89 1.98, F88 2.08, F99 2.19", "Zn39": "F106 1.91, F103 1.95, F67 1.98, F104 2.03, F90 2.12"}, "gap_eV": {"r²SCAN+rVV10": 3.9, "HSE06-D3(BJ)": 5.65}, "dipole_e_Å": 0.29, "positions_Å": "Zn29 0.64 2.45 14.36; Zn31 3.29 -0.78 11.95; Zn33 4.22 -2.62 14.30; Zn39 0.67 -1.41 14.46; F54 7.04 1.15 13.98; F60 3.85 0.88 12.68; F81 4.53 3.41 13.82; F104 2.66 -1.46 14.05"}, {"state": "ZnFCl", "formula": "ZnClF", "bonded_neighbours_Å": {"Zn1": "F2 1.72, Cl3 2.04"}, "bader_charges_e": {"Zn1": 1.22, "F2": -0.69, "Cl3": -0.53}, "homo_lumo_gap_eV": {"r²SCAN+rVV10": 5.99, "HSE06-D3(BJ)": 6.94}, "positions_Å": "Zn1 7.90 8.05 8.11; F2 6.79 8.60 9.31; Cl3 9.21 7.40 6.69"}, {"state": "ZnF₂", "formula": "ZnF₂", "bonded_neighbours_Å": {"Zn1": "F3 1.71, F2 1.71"}, "bader_charges_e": {"Zn1": 1.36, "F3": -0.68}}, {"state": "SiCl₄", "formula": "SiCl₄", "bonded_neighbours_Å": {"Si1": "Cl3 2.02, Cl2 2.02, Cl5 2.02, Cl4 2.02"}, "bader_charges_e": {"Si1": 3.03, "Cl5": -0.76}}, {"state": "SiFCl₃", "formula": "SiCl₃F", "bonded_neighbours_Å": {"Si1": "F2 1.57, Cl3 2.01, Cl4 2.01, Cl5 2.01"}, "bader_charges_e": {"Si1": 3.14, "F2": -0.86, "Cl5": -0.76}}]}, "run_times": ["r²SCAN+rVV10 relaxation in our DFT code, with the learned potential PET-MAD choosing the steps, 10 runs (117 to 120 atoms): 41 to 188 s each on 16 vCPUs (AMD EPYC, Intel Xeon).", "r²SCAN+rVV10 single point in our DFT code, with a search for lower electronic states, 10 runs (117 to 120 atoms): 66 to 272 s each on 16 vCPUs (AMD EPYC, Intel Xeon, Intel Xeon 6975P-C).", "search for low forms with the learned potential PET-MAD and D3(BJ), 6 runs (117 to 120 atoms): 1,445 to 4,022 s each on 16 vCPUs (AMD EPYC, Intel Xeon).", "rev-vdW-DF2 single point in our DFT code, with a search for lower electronic states, 4 runs (117 to 120 atoms): 72 to 110 s each on 16 vCPUs (AMD EPYC, AMD EPYC 9755, Intel Xeon).", "RPBE single point in our DFT code, with a search for lower electronic states, 4 runs (117 to 120 atoms): 30 to 102 s each on 16 vCPUs (AMD EPYC, AMD EPYC 9755).", "HSE06-D3(BJ) single point in our DFT code, with a search for lower electronic states, 4 runs (117 to 120 atoms): 14 to 15 s each on one H100.", "ωB97M-V single point in our DFT code, with a search for lower electronic states, 4 runs (117 to 120 atoms): 27 to 36 s each on one H100.", "search for a molecule's low forms with the learned potential OrbMol-v2, 6 runs (2 to 5 atoms): 9 to 18 s each on 8 vCPUs (AMD EPYC, Intel Xeon).", "r²SCAN+rVV10 relaxation of a molecule in our DFT code, with the learned potential OrbMol-v2 choosing the steps, 6 runs (2 to 5 atoms): 12 to 17 s each on 16 vCPUs (AMD EPYC).", "r²SCAN+rVV10 single point of a molecule in our DFT code, with a search for lower electronic states, 6 runs (2 to 5 atoms): 27 to 37 s each on 8 vCPUs (AMD EPYC).", "rev-vdW-DF2 single point of a molecule in our DFT code, with a search for lower electronic states, 6 runs (2 to 5 atoms): 16 to 26 s each on 8 vCPUs (AMD EPYC).", "RPBE single point of a molecule in our DFT code, with a search for lower electronic states, 6 runs (2 to 5 atoms): 9 to 12 s each on 8 vCPUs (AMD EPYC).", "HSE06-D3(BJ) single point of a molecule in our DFT code, with a search for lower electronic states, 6 runs (2 to 5 atoms): 17 to 28 s each on 8 vCPUs (AMD EPYC).", "ωB97M-V single point of a molecule in our DFT code, with a search for lower electronic states, 6 runs (2 to 5 atoms): 60 to 99 s each on 8 vCPUs (AMD EPYC).", "r²SCAN+rVV10 single point of the bulk crystal in our DFT code, with a search for lower electronic states (6 atoms): 3 s on 16 vCPUs (AMD EPYC).", "rev-vdW-DF2 single point of the bulk crystal in our DFT code, with a search for lower electronic states (6 atoms): 4 s on 16 vCPUs (AMD EPYC).", "RPBE single point of the bulk crystal in our DFT code, with a search for lower electronic states (6 atoms): 3 s on 16 vCPUs (AMD EPYC).", "HSE06-D3(BJ) single point of the bulk crystal in our DFT code, with a search for lower electronic states (6 atoms): 47 s on 16 vCPUs (AMD EPYC).", "ωB97M-V single point of the bulk crystal in our DFT code, with a search for lower electronic states (6 atoms): 15 s on one H200."]}